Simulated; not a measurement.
{"formula": "Ag2Fe(BO3)2", "space_group": "P-1", "property": "altermagnetism and spin splitting", "method": {"name": "r²SCAN+U (U = 2.5 eV on Fe)", "program": "dft", "known_error": "Its classing of a given order agreed with a second analysis for all 137 antiferromagnets in our tests, so it is as sure as the calculated order and structure."}, "notes": ["In the calculated order, spins are opposed in all of the Fe–Fe pairs at 4.93 Å and in none at 4.99 Å. The real crystal's pattern can be another.", "The remaining notes are on the crystal's structure and ground state.", "r²SCAN+U can choose the wrong magnetic order, or give one to a crystal that really has none."], "caution": "The crystal's structure or ground state is in some doubt; see the notes after the results.", "values": {"is_altermagnet": false, "largest_spin_moment_within_a_sphere_μB": 4.01}, "structure": {"cell": {"a": 4.932, "b": 4.993, "c": 5.993, "alpha": 87.17, "beta": 68.37, "gamma": 60.77}, "sites": [["Ag", "2i", 0.4159, 0.7672, 0.4117], ["Fe", "1a", 0, 0, 0], ["B", "2i", 0.223, 0.3821, 0.211], ["O", "2i", 0.0028, 0.6888, 0.8046], ["O", "2i", 0.1675, 0.6805, 0.2107], ["O", "2i", 0.4918, 0.8471, 0.7545]], "relaxed_in": "r²SCAN+U (U = 2.5 eV on Fe)", "starting_structure": "a calculated one from the Open Quantum Materials Database"}, "ground_state": {"method": "r²SCAN+U", "program": "dft", "energy_above_hull_meV_per_atom": 69, "magnetic_order": "antiferromagnetic"}, "notes_on_the_results": {"notes": ["It isn't an altermagnet, since a translation takes one spin's atoms to the other's, which makes the two spins' bands the same at every k-point. None of the orders that were searched is one.", "The remaining notes are on the crystal's structure and ground state.", "The crystal's relaxation began in space group C2/m with 11 atoms in the primitive cell, and didn't keep that symmetry.", "Against the structure on which the magnetic orders were first compared, the lowest one's relaxation strains the crystal by up to 5.9% and shifts atoms by up to 0.54 Å.", "The crystal comes out as a metal with its U, which suits insulators: a U favours moments, and an order of charges or orbitals that would open a gap can be missed."]}}